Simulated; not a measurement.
{"film": "amorphous In–Zn oxide (In:Zn = 1:2)", "defect": "one added H", "method": "Plane-wave PAW DFT in VASP 6.6.1, with the potentials In_d, Ga_d_GW, Zn, O and H, at 450 eV, in a periodic amorphous cell of about 72 metal atoms, made self-consistent at the one k-point (¼, ¼, ¼). Each run begins with a rough one in PBEsol, which in a charged cell gives a BRMIX warning, as it starts from neutral atoms. Every run is a single point at a structure that r²SCAN relaxed in our DFT code, in a cell that a learned potential had quenched. A defect's structure is a minimum from a search about one site. It needn't be the lowest there, nor its charge the stable one. The cell has one defect for about 100 O, and a uniform background cancels any charge. Its O are matched to the perfect film's by the least movement, which also names any vacant site, and a distance from the defect is from the nearest of that site and its H. r²SCAN and LAK are meta-GGAs, and HSE06 is a screened hybrid. A quadrupole coupling, as NMR sees it, is C_Q = eQV_zz/h, where V_zz is the largest principal value in size of the electric field gradient at the nucleus, with the atoms at rest and no spin. η is that tensor's asymmetry, from 0 to 1, and near 1 the sign of C_Q means little. Q is 2.85783 for ²H, −25.58 for ¹⁷O, 772 for ¹¹⁵In, 107 for ⁷¹Ga and 122 for ⁶⁷Zn, in mb (Pyykkö, Mol. Phys. 116, 1328, 2018), the last good to 8%. The cores are frozen, so their polarisation is left out. The atoms described are any H, any hydroxyl's O, the nearest metal to any H on metal and, where electrons are trapped, the nearby metal or pair of metals whose spheres gain most s electrons in r²SCAN. Beside an H, those must also match the metals that hold the electrons in our DFT code. If that leaves no O or no metal, the most changed one is added, which is that within 4 Å whose 1s level the defect moves most, up or down. In, Ga and Zn count as bonded to O within 2.65, 2.35 and 2.5 Å, and to H within 2.45, 2.2 and 2.25, and H to O within 1.3.", "film's_making": "The film is modelled by 7 cubic, periodic and stoichiometric cells of 156 atoms, with no surface and no hydrogen of their own. A learned potential cooled each from a melt, at 10 K/ps from 1,900 to 700 K, at no pressure. 1 more of this film's cells was dropped for beginning to crystallise. r²SCAN relaxed the cells to zero pressure, though a cube keeps a shear stress of about 1 GPa, and aged them: it put a vacancy (neutral, and +2) or a proton at each O, or a hydride beside each metal atom, relaxed, undid that and relaxed again, and kept any form that was over 0.04 eV lower with no O–O or metal–metal bond. A wider search can still find lower ones. A sputtered or ALD film isn't made so, and its structure may differ.", "known_errors": "Against PySCF's r²SCAN with all electrons in 11 small molecules, the gradients at In, Ga and Zn were on average 10 to 12% too small with the usual potentials, and 2 to 4% with semicore ones, which free the next s and p shells. With either they were about 4% too small at O, and 3% too large at H. In four cells of amorphous InGaZnO₄, semicore potentials raised In's by 10%, Ga's by 9% and Zn's by 4%. No value here is corrected for that. In five defects' cells with the usual potentials, a cutoff of 600 eV or four k-points moved an element's in r²SCAN by under 1% on average. No larger cell was tried, and no second code has repeated a film.", "lab_check": "Against seven measured couplings of Zn, Ga and O in crystalline oxides and hydroxides, r²SCAN's median miss was 20%, which misses our bar of 15%, LAK's 20% and HSE06's 18%. r²SCAN's were 20 to 26% too small at three Ga, 43% at the one Zn, and up to 17% too large at three O. With semicore potentials, which we tried afterwards, its median miss was 18%. We found none at In or H, or in a film.", "series": "Quadrupole couplings: added H atoms in amorphous In–Zn oxide (In:Zn = 1:2)", "cell": {"name": "cell 7, site 91", "atoms_with_no_defect": "In24 Zn48 O84", "side_Å": 12.44, "film's_density_g/cm³": 6.17}, "charge": "+1", "hydrogen_is": "a hydroxyl", "atoms_within_4_Å_of_the_defect_or_described_below,_by_their_numbers_in_this_cell,_xyz_in_Å": "H 156: 0.00 0.00 0.00; O 131: -0.18 -0.11 0.95; Zn 37: 0.64 -1.95 1.29; O 114: 1.44 -0.25 -1.95; Zn 27: -0.98 0.24 -2.32; Zn 61: -2.10 0.69 1.30; O 89: 1.94 1.78 0.11; Zn 46: 2.68 -0.02 -0.27; In 12: 0.84 1.71 1.91; O 150: -0.57 2.18 -1.63; Zn 41: 1.33 1.71 -1.76; O 91: 0.06 -3.05 -0.22; O 139: 2.53 -1.46 1.03; O 145: -2.89 -1.22 0.35; O 92: -1.14 -1.81 -2.41; In 1: 0.90 -2.47 -2.11; O 90: -1.18 2.48 1.96; O 109: -2.85 0.70 -1.97; In 9: -2.07 -2.90 -0.74; Zn 36: -2.45 2.44 -1.12; O 94: -0.08 0.72 3.62; O 155: -3.38 2.06 0.59", "nuclei": [{"nucleus": "²H of atom 156", "is": "a hydroxyl's H", "neighbours_(and_how_many_O_each_metal_has)": "nearest O at 0.969 and 2.44 Å; its O has Zn at 2.05 Å (4 O), Zn at 2.10 Å (5 O), In at 2.30 Å (6 O)", "C_Q_MHz": {"r²SCAN": 0.295, "LAK": 0.296, "HSE06": 0.297}, "η": {"r²SCAN": 0.02, "LAK": 0.02, "HSE06": 0.02}}, {"nucleus": "¹⁷O of atom 131", "is": "a hydroxyl's O", "neighbours_(and_how_many_O_each_metal_has)": "Zn at 2.05 Å (4 O), Zn at 2.10 Å (5 O), In at 2.30 Å (6 O); H at 0.969 Å", "from_the_defect_Å": 0.97, "in_the_perfect_film": "Zn at 1.92 Å (4 O), Zn at 1.94 Å (4 O), In at 2.15 Å (6 O)", "moved_from_there_Å": 0.11, "in_the_perfect_film_in_r²SCAN": {"C_Q_MHz": 4.47, "η": 0.43}, "C_Q_MHz": {"r²SCAN": -6.28, "LAK": -6.66, "HSE06": -6.31}, "η": {"r²SCAN": 0.46, "LAK": 0.41, "HSE06": 0.46}}, {"nucleus": "⁶⁷Zn of atom 37", "is": "the most changed metal within 4 Å", "neighbours": "O at 1.93, 1.96, 1.97 and 2.05 Å; nearest metal Zn at 3.08 Å", "from_the_defect_Å": 2.43, "in_the_perfect_film": "O at 1.94, 2.00, 2.01 and 2.01 Å; nearest metal Zn at 3.11 Å", "moved_from_there_Å": 0.22, "in_the_perfect_film_in_r²SCAN": {"C_Q_MHz": -15.0, "η": 0.41}, "C_Q_MHz": {"r²SCAN": 14.7, "LAK": 15.1, "HSE06": 15.0}, "η": {"r²SCAN": 0.36, "LAK": 0.34, "HSE06": 0.39}}], "other_atoms_within_4_Å": {"columns": "the atom (and its neighbours), its distance from the defect in Å, C_Q in MHz in the perfect film in r²SCAN, the same here in r²SCAN, LAK and HSE06, and η here in r²SCAN", "rows": ["O 114 (InZn4) 2.44 2.56 2.51 2.38 2.59 0.54", "Zn 27 (5 O) 2.53 18.8 22.6 23.1 22.8 0.44", "Zn 61 (5 O, was 4 O) 2.56 -18.9 -12.0 -12.3 -12.4 1.00", "O 89 (InZn3) 2.63 4.69 5.02 4.78 5.17 0.32", "Zn 46 (4 O) 2.69 17.9 20.6 21.0 21.0 0.32", "In 12 (6 O) 2.69 231 -184 -184 -196 0.28", "O 150 (Zn4) 2.78 4.57 4.49 4.17 4.67 0.06", "Zn 41 (4 O) 2.79 -10.2 -11.7 -12.0 -12.2 0.65", "O 91 (In3Zn) 3.06 -1.27 -1.30 -1.26 -1.29 0.70", "O 139 (Zn4) 3.10 1.23 -0.99 0.92 -1.05 0.82", "O 145 (In2Zn2) 3.16 1.53 1.77 1.51 1.97 0.56", "O 92 (In3Zn) 3.23 -1.48 -1.47 -1.32 -1.64 0.94", "In 1 (6 O) 3.37 274 272 270 285 0.42", "O 90 (In2Zn2) 3.37 2.44 -1.73 -1.66 1.86 0.96", "O 109 (InZn3) 3.54 -1.62 -1.55 -1.40 -1.70 0.89", "In 9 (6 O) 3.64 103 96 95 99 0.54", "Zn 36 (4 O) 3.64 21.6 22.7 23.2 23.1 0.13", "O 94 (In3Zn) 3.70 -0.89 -0.65 -0.58 -0.69 0.70", "O 155 (InZn3) 4.00 -3.16 -2.89 -2.75 -3.03 0.81"]}, "run_times": ["r²SCAN ground state, with core levels and field gradients, in VASP, 2 runs (156 to 157 atoms): 508 to 590 s each on 16 vCPUs (AMD EPYC, Intel Xeon).", "LAK ground state, with core levels and field gradients, in VASP (157 atoms): 794 s on 16 vCPUs (AMD EPYC).", "HSE06 ground state, with core levels and field gradients, in VASP (157 atoms): 3,315 s on 16 vCPUs (Intel Xeon)."]}